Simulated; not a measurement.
{"formula": "Au3AlSn2", "space_group": "Pm", "property": "plasma frequency and Fermi velocity", "method": {"name": "r²SCAN", "program": "The DFT code and BoltzTraP2 26.3.1", "known_error": "In our tests on 28 metals, its plasma frequencies missed the measured ones by 13% in the median and were mostly too high, most of all in the magnets Fe and FeSn, at 1.7 and 2.6 times the measured."}, "notes": ["BoltzTraP2 interpolated the bands from 1206 irreducible k-points. The sums over the Fermi surface are at 300 K, without spin–orbit coupling. The plasma frequency is Drude's, unscreened. All electrons are taken to have one mean free path λ, which isn't calculated. Correlations that make electrons heavier are left out."], "values": {"plasma_frequency_eV": 6.98, "rms_fermi_velocity_1e5_m_per_s": 9.64, "resistivity_times_mean_free_path_1e-16_ohm_m2": 10.5, "lowest_plasma_frequency_eV": 5.89, "highest_plasma_frequency_eV": 7.48, "resistivity_times_mean_free_path_along_best_axis_1e-16_ohm_m2": 9.32, "resistivity_times_mean_free_path_along_worst_axis_1e-16_ohm_m2": 13.7}, "structure": {"cell": {"a": 4.182, "b": 3.797, "c": 7.706, "beta": 93.67}, "sites": [["Au", "1a", 0, 0, 0], ["Au", "1a", 0.4294, 0, 0.7266], ["Au", "1b", 0.6362, 0.5, 0.4762], ["Al", "1b", 0.9932, 0.5, 0.7588], ["Sn", "1a", 0.0953, 0, 0.3795], ["Sn", "1b", 0.5291, 0.5, 0.1041]], "relaxed_in": "r²SCAN", "starting_structure": "a calculated one from the Alexandria database"}, "ground_state": {"method": "r²SCAN", "program": "dft", "energy_above_hull_meV_per_atom": 87, "magnetic_order": "none"}, "notes_on_the_results": {"notes": ["The plasma frequency is 7.48 eV at 8° from a, 7.44 along b and 5.89 at 8° from the normal to the ab plane, with a root mean square of 6.98. On their own k-mesh, these sums have 0.41 states per eV and atom at the Fermi level.", "The resistivity times λ is 9.32 × 10⁻¹⁶ Ω m² at 11° from a, 9.61 along b and 13.7 at 11° from the normal to the ab plane, with a harmonic mean of 10.5."]}, "run_times": {"this_property": ["r²SCAN single point with band energies (6 atoms, 384 k-points, bands at 171 k-points): 16 s on 4 vCPUs (AMD EPYC).", "r²SCAN single point with band energies, 4 runs (6 atoms, 384 k-points): from 12 s (bands at 482 k-points) to 21 s (bands at 1,206 k-points) on 16 vCPUs (AMD EPYC), summing to 68 s.", "BoltzTraP2, band interpolation and Boltzmann transport, 3 runs (6 atoms): from 13 s (5 bands, 171 irreducible k-points) to 16 s (6 bands, 1,206 irreducible k-points) on 4 vCPUs (Intel Xeon), summing to 42 s.", "Together these used 22 vCPU-minutes."]}}